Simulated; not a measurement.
{"formula": "KFeCr2O8", "space_group": "P-3", "property": "magnetic ground state among collinear orders", "method": {"name": "r²SCAN+U (U = 2.5 eV on Fe and 1 eV on Cr)", "program": "dft", "known_error": "On oxides and halides with a U in our tests, it told rightly whether a magnet has a net moment or is an antiferromagnet in 158 of 184, missed measured ordered moments by 0.3 μB on average, and gave an order to 10 of 11 that really have none. Its competing phases and elements may have used any of our builds. Put on one zero, their energies agreed within 0.13 meV per atom in nine of ten, but about one magnetic run in fifty ended in another state."}, "notes": ["The moments are spins alone, and a site's is that within a sphere whose radius is about 0.4 of its atom's shortest bond.", "A label such as O2 counts that element's sites, in the structure's order.", "In our tests on oxides, the gap in r²SCAN with a U missed measured ones by 0.5 eV on average, and was about as often too wide as too narrow.", "The nearest spins form triangles, whose three spins can't all be opposed. So a non-collinear order, which this search leaves out, may be lower."], "caution": "Some of these results are doubtful; see the notes after them.", "values": {"magnetic_order": "antiferromagnetic", "kind_of_order_is_decided_in_this_method": true, "net_moment_μB_per_formula_unit": 0.0, "site_moments_μB": {"Fe": [3.99, -3.99], "O2": [0.05, -0.05]}, "list_of_orders": [{"order": "the ground state's order (spins opposed in 2/3 of the Fe–Fe pairs at 5.24 Å and all at 7.36 Å)", "energy_meV_per_magnetic_atom": -4.2}, {"order": "spins opposed in 2/3 of the Fe–Fe pairs at 5.24 Å and none at 7.36 Å", "energy_meV_per_magnetic_atom": -4.2}, {"order": "spins opposed in none of the Fe–Fe pairs at 5.24 Å and all at 7.36 Å", "energy_meV_per_magnetic_atom": 0.0}, {"order": "parallel spins", "energy_meV_per_magnetic_atom": 0}]}, "structure": {"cell": {"a": 5.239, "c": 7.359}, "sites": [["K", "1a", 0, 0, 0], ["Fe", "1b", 0, 0, 0.5], ["Cr", "2d", "1/3", "2/3", 0.2671], ["O", "2d", "1/3", "2/3", 0.0501], ["O", "6g", 0.081, 0.3354, 0.338]], "relaxed_in": "r²SCAN+U (U = 2.5 eV on Fe and 1 eV on Cr)", "starting_structure": "a calculated one from the Alexandria database"}, "ground_state": {"method": "r²SCAN+U", "program": "dft", "energy_above_hull_meV_per_atom": 5}, "notes_on_the_results": {"notes": ["By their coarse meshes of k-points, the list's energies can be several meV off.", "The crystal lies 5 meV per atom above another structure of this formula, one from the Materials Project in space group C2/m.", "Spins are opposed in 2/3 of the Fe–Fe pairs at 5.24 Å and in all at 7.36 Å. The spins form alternating (011) layers, 3.9 Å apart.", "This is the lowest state found from five collinear starts. The list's distances and energies, per Fe, are from rougher runs with fewer k-points, on the structure relaxed from parallel spins. With the full k-points, and relaxed only where that promised a gain, this state lies 4.2 meV per Fe below parallel spins. Relaxing this order promised next to no gain, so its structure is the one to which the parallel start relaxed. The list leaves out the state without moments, which lies at +2910."]}}